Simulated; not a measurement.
{"formula": "LaRh2GeBi", "space_group": "P4/nmm", "property": "band gap", "method": {"name": "HSE06, without phonons or spin–orbit coupling", "program": "dft", "known_error": "In our tests HSE06 closed several narrow gaps, of up to 0.3 eV, and an optical one of 0.75 eV. A zero can also be false where the real crystal has a lower symmetry."}, "values": {"band_gap_eV": 0.0, "band_gap_with_spin_orbit_eV": null}, "structure": {"origin_choice": 2, "cell": {"a": 4.436, "c": 10.686}, "sites": [["La", "2c", 0.25, 0.25, 0.2772], ["Rh", "2a", 0.75, 0.25, 0], ["Rh", "2c", 0.25, 0.25, 0.606], ["Ge", "2b", 0.75, 0.25, 0.5], ["Bi", "2c", 0.25, 0.25, 0.857]], "relaxed_in": "r²SCAN", "starting_structure": "a guess, made by putting other elements into a structure that a learned potential had relaxed, and scaling its cell"}, "ground_state": {"method": "r²SCAN", "program": "dft", "energy_above_hull_meV_per_atom": 92, "band_gap_eV": 0.0, "band_gap_with_spin_orbit_eV": 0.0, "magnetic_order": "none"}, "notes_on_the_results": {"notes": ["HSE06 with spin–orbit coupling wasn't run, since so plain a metal would have no gap with it either."]}, "run_times": {"this_property": ["HSE06 single point with band energies (10 atoms, 72 k-points, bands at 5 k-points): 33 s on 16 vCPUs (AMD EPYC)."]}}